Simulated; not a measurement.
{"formula": "La2Au3Zn4Ga", "space_group": "P-4m2", "property": "optical response and colour of a metal", "method": {"name": "r²SCAN", "program": "dft", "known_error": "In our tests on 21 metals, its reflectance near 633 nm missed the measured one by 4 percentage points in the median, but by 19 to 28 in copper, TiN and AuAl₂, and in an earlier test by 38 in VN."}, "notes": ["The spectrum is that of independent particles, without local fields or spin–orbit coupling. The free electrons' damping isn't calculated, but taken as 0.1 eV. The transitions between bands are smeared by 0.1 eV, and their lifetimes, which would smooth peaks and dips, are left out.", "A reflectance is a flat surface's at normal incidence, and the colour is that of its mirror reflection in daylight. They and ε are means over polarisations. The film is free-standing and has that mean ε, and the sunlight is AM1.5G. The sphere is far smaller than the wavelength, and a value for a range is a mean over photon energy.", "r²SCAN puts the filled d bands of Au too high, so any transitions from them begin too low, in a true metal by some tenths of an eV. r²SCAN misplaces the f levels of La, so the transitions from or to them are unreliable.", "The lowest plasmon is taken as the first energy at which ε₁ rises through zero with an ε₂ under 2, or under 5 if that zero is sharp. The strongest peak of energy loss can lie far higher. Over 8 eV ε₁ often grazes zero, so the plasmon can be many eV wide, and another zero could have counted. Its energy hasn't been tested against measurement."], "values": {"unscreened_plasma_energy_of_free_electrons_eV": 4.51, "least_unscreened_plasma_energy_over_polarisations_eV": 2.93, "polarisation_of_plasmon_and_onset": "across c", "lowest_plasmon_eV": 12.0, "interband_onset_eV": null, "reflectance_percent": {"450 nm": 48, "550 nm": 59, "633 nm": 63, "650 nm": 63}, "permittivity_at_633_nm": {"ε1": -8.4, "ε2": 14}, "interband_ε2": {"0.5 eV": 95, "0.75 eV": 55, "1 eV": 34, "1.25 eV": 29, "1.5 eV": 22, "2 eV": 14, "3 eV": 9.6, "5 eV": 8.0}, "plasmonic_quality_−ε1/ε2_at_633_nm": 0.58, "colour_CIELAB": {"L*": 81, "a*": -1, "b*": 10, "C*": 10}, "sunlight_absorbed_by_an_opaque_piece_percent": 34, "daylight_through_a_10_nm_film_percent": 32, "width_of_hyperbolic_range_eV": 0.0, "absorption_of_a_small_sphere_in_water_um2_per_um3": {"400 to 700 nm": 23, "700 to 1350 nm": 4.5}, "mean_interband_ε2_from_800_to_2500_nm": 42}, "structure": {"cell": {"a": 4.339, "c": 10.861}, "sites": [["La", "2g", 0, 0.5, 0.2463], ["Au", "1a", 0, 0, 0], ["Au", "2g", 0, 0.5, 0.6348], ["Zn", "1c", 0.5, 0.5, 0.5], ["Zn", "1d", 0, 0, 0.5], ["Zn", "2g", 0, 0.5, 0.8704], ["Ga", "1b", 0.5, 0.5, 0]], "relaxed_in": "r²SCAN", "starting_structure": "a calculated one from the Alexandria database"}, "ground_state": {"method": "r²SCAN", "program": "dft", "energy_above_hull_meV_per_atom": 20, "magnetic_order": "none"}, "notes_on_the_results": {"notes": ["The free electrons' plasma energy is 4.51 eV (5.1 across c and 2.9 along c). The plasmon is given for light polarised across c, where the crystal conducts best. With the transitions between bands, the lowest plasmon lies at 12.00 eV, where that polarisation's ε₁ rises through zero and ε₂, with the free electrons' part, is 1.1.", "For light polarised across c, the ε₂ of the transitions between bands is already over 1 at 0.3 eV, the lowest energy that is looked at, so no onset is given. A clear window, in which it stays under 1 just above the plasmon, is looked for only where the plasmon lies under 5 eV.", "The absorption of a small sphere of it in water has no strong, clear peak between 0.5 and 5 eV, but rises to 64 μm² per μm³ by 5 eV. The sphere's plasmon needs ε₁ near −3.5 and a small ε₂.", "From 3.39 eV to 3.90 eV, ε₁ is negative for one polarisation and positive for another, and that is the widest of several such stretches. But to count as hyperbolic it has to be larger in size than ε₂ in both, and no such range is 0.05 eV wide. Within that stretch it comes nearest at 3.76 eV, where ε is −1.3 + 7.3i across c and 0.43 + 8.8i along c."]}, "run_times": {"this_property": ["r²SCAN single point with independent-particle optics (10 atoms, 294 k-points, 147-point k-mesh for the optics, 157 bands, k·p interpolation between the k-points): 83 s on 4 vCPUs (AMD EPYC)."]}}